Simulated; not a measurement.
{"formula": "GdZnAsO", "space_group": "P4/nmm", "property": "lattice thermal conductivity", "of": {"temperature_K": 300}, "method": {"name": "the phonons' Boltzmann equation with three-phonon, four-phonon and isotope scattering but none by spins, and wave-like tunnelling between branches, on forces from r²SCAN", "program": "The DFT code, phono3py 4.13 and FourPhonon 1.3, with our own scripts for the force constants", "known_error": "In our test of r²SCAN near 300 K on 44 crystals that are bonded in three dimensions, it lay typically 13% above single crystals' measured values and 50% above polycrystals', and one in ten was off by a factor of 2. None of those was a metal or a magnet, or held hydrogen."}, "notes": ["The crystal is taken as perfectly ordered, and any mixing of its elements on one kind of site, as in a solid solution, would usually lower the conductivity, and greatly if their masses differ widely.", "The conductivity is a mean over directions, for the perfect lattice as it is at 0 K, whether or not that survives to this temperature.", "The force constants were fitted to the forces in 90 randomly displaced supercells, with Born charges found by perturbation theory with PBEsol, on the crystal as relaxed in that.", "The forces are those of the antiferromagnetic state that was calculated, at 0 K. Heat that the spins carry is left out, and so is their scattering of phonons. That scattering would lower the lattice's part, above all where the spins are disordered. In our test at 300 K, MnF₂, MnO and MnTe, and NiO and Fe₂O₃ with a U, came out at 0.7 to 1.4 times their measured conductivities, but Cr₂O₃ at 3.4 times.", "The strongest bonds set the cubic forces' share, which says little of a loosely held atom.", "The carriers' medians are weighted by the heat that each mode carries, and that of the free path needn't be the product of the other two. These medians follow whichever modes still carry the heat, so more scattering can raise them.", "The carriers' speed along a direction is only its part that way, and the figures that name no direction are of the mean.", "Branches are counted from the lowest at each wavevector.", "The phonons' mesh has 1,183 wavevectors, and a listed mode's share of the heat is that of all its equivalent wavevectors together. The modes nearest Γ also stand for the longer waves that the mesh misses, so their shares, and those of the lowest frequencies, depend on the mesh.", "Tunnelling between branches is in the conductivity, and is left out of the shares of the heat and of the medians.", "The heat capacity and the diffusivity too are the vibrations' alone.", "Wavevectors q are in the reciprocal axes of the conventional cell.", "The remaining notes are on the crystal's structure and ground state.", "The gap in r²SCAN is typically 20 to 30% too narrow, by our tests.", "r²SCAN can choose the wrong magnetic order, or give one to a crystal that really has none."], "caution": "Some of these results are doubtful; see the notes after them.", "values": {"conductivity_W_per_m_K": 6.1, "conductivity_by_axis_W_per_m_K": {"a": 7.7, "b": 7.7, "c": 2.8}, "isotopically_pure_conductivity_W_per_m_K": 6.1, "conductivity_in_100_nm_grains_W_per_m_K": 4.3, "conductivity_by_axis_within_one_100_nm_grain_W_per_m_K": {"a": 5.7, "b": 5.7, "c": 1.4}, "frequency_below_which_heat_is_carried_in_100_nm_grains_cm-1": {"50%": 77, "90%": 386}, "percent_of_heat_by_the_lowest_three_branches_in_100_nm_grains": 42, "lattice_thermal_diffusivity_mm2_per_s": 2.9, "isochoric_heat_capacity_MJ_per_m3_K": 2.13, "heat_carriers": {"median_free_path_nm": 20, "median_speed_km_per_s": 2.2, "median_lifetime_ps": 9.8, "percent_of_heat_capacity_that_carries_half_the_heat": 2.7}, "heat_carriers_along_the_best_direction": {"median_speed_km_per_s": 1.8, "median_lifetime_ps": 8.4, "percent_of_heat_capacity_that_carries_half_the_heat": 2.6}, "heat_carriers_along_the_worst_direction": {"median_speed_km_per_s": 1.8, "median_lifetime_ps": 36, "percent_of_heat_capacity_that_carries_half_the_heat": 0.13}, "frequency_below_which_heat_is_carried_cm-1": {"50%": 61, "90%": 367}, "percent_of_heat_by_frequency_cm-1": {"0 to 50": 43, "50 to 100": 33, "100 to 150": 7, "150 to 200": 2, "200 to 250": 0, "250 to 300": 0, "300 to 350": 3, "350 to 400": 7, "400 to 450": 3, "over 450": 3}, "percent_of_heat_by_branch": {"1": 12, "2": 22, "3": 22, "4": 9, "5": 6, "6": 5, "7 to 24": 25}, "modes_that_carry_the_most_heat": [{"branch": 3, "at": "q = (1/13, 0, 0)", "equivalent_wavevectors": 4, "frequency_cm-1": 32, "speed_km_per_s": 4.8, "lifetime_ps": 79, "percent_of_heat": 6.2}, {"branch": 3, "at": "q = (0, 0, 1/7)", "equivalent_wavevectors": 2, "frequency_cm-1": 20, "speed_km_per_s": 3.8, "lifetime_ps": 190, "percent_of_heat": 3.4}, {"branch": 3, "at": "q = (1/13, 0, 1/7)", "equivalent_wavevectors": 8, "frequency_cm-1": 35, "speed_km_per_s": 4.3, "lifetime_ps": 28, "percent_of_heat": 2.8}, {"branch": 2, "at": "q = (1/13, 0, 1/7)", "equivalent_wavevectors": 8, "frequency_cm-1": 20, "speed_km_per_s": 2.5, "lifetime_ps": 84, "percent_of_heat": 2.7}, {"branch": 2, "at": "q = (1/13, 1/13, 0)", "equivalent_wavevectors": 4, "frequency_cm-1": 28, "speed_km_per_s": 2.8, "lifetime_ps": 100, "percent_of_heat": 2.3}, {"branch": 2, "at": "q = (1/13, 1/13, 1/7)", "equivalent_wavevectors": 8, "frequency_cm-1": 29, "speed_km_per_s": 2.7, "lifetime_ps": 48, "percent_of_heat": 1.7}, {"branch": 2, "at": "q = (1/13, 0, 0)", "equivalent_wavevectors": 4, "frequency_cm-1": 15, "speed_km_per_s": 2.2, "lifetime_ps": 97, "percent_of_heat": 1.7}, {"branch": 3, "at": "q = (1/13, 1/13, 1/7)", "equivalent_wavevectors": 8, "frequency_cm-1": 43, "speed_km_per_s": 3.8, "lifetime_ps": 18, "percent_of_heat": 1.3}], "heat_capacity_weighted_anharmonic_linewidth_percent_of_frequency": 2.0, "cubic_forces_at_classical_thermal_displacements_percent_of_harmonic": 18, "four_phonon_percent_of_heat_carrying_phonons_scattering": 8, "tunnelling_percent_of_conductivity": 2}, "structure": {"origin_choice": 2, "cell": {"a": 3.967, "c": 8.923}, "sites": [["Gd", "2c", 0.25, 0.25, 0.3738], ["Zn", "2a", 0.75, 0.25, 0], ["As", "2c", 0.25, 0.25, 0.822], ["O", "2b", 0.75, 0.25, 0.5]], "relaxed_in": "r²SCAN", "starting_structure": "a calculated one from the Materials Project"}, "ground_state": {"method": "r²SCAN", "program": "dft", "energy_above_hull_meV_per_atom": 0, "magnetic_order": "antiferromagnetic"}, "notes_on_the_results": {"notes": ["The conductivity would be 9% higher without four-phonon scattering, and 3% lower in the relaxation-time approximation.", "Our own correction for the longest sound waves, which phono3py's mesh samples poorly, gives 10% of the conductivity.", "The grains' walls are taken to scatter every phonon. The conductivity in grains includes 0.13 W/(m K) of tunnelling, which was calculated again with the walls' scattering added to the modes' widths. The values by axis within one grain include tunnelling.", "By the fitted force constants, the lowest optical mode at Γ is 50 cm⁻¹, moving the atoms mostly perpendicular to c, with 41% of its kinetic energy on Gd, 35% on Zn and 21% on As; and the lowest mode of the waves that double the cell, at Z, is 28 cm⁻¹, moving the atoms mostly perpendicular to c, with 88% of its kinetic energy on Gd. Under 40 cm⁻¹ the fit can be off by tens of cm⁻¹, and can hide a weak instability. A mode can be low because its atoms are heavy, so these shares needn't show which atom is held most loosely.", "A separate calculation of its harmonic spectrum, by frozen waves, found no imaginary mode at its own wavevectors."]}, "run_times": {"this_property": ["Drawing of randomly displaced supercells: 1 s on 4 vCPUs (AMD EPYC).", "r²SCAN single point, 80 runs (spin-polarised): from 13 s (32 atoms, 2×2×2 k-mesh) to 53 s (40 atoms, 3×3×3 k-mesh) on 16 vCPUs, summing to 31 min.", "r²SCAN single point, 14 runs (24 atoms, 12 k-points, spin-polarised): 39 to 49 s each on 4 vCPUs (AMD EPYC), summing to 11 min.", "PBEsol single point, 3 runs (8 atoms, spin-polarised): from 8 s (64 k-points) to 25 s (512 k-points) on 4 vCPUs (AMD EPYC), summing to 50 s.", "PBEsol relaxation (8 atoms, 128 k-points, spin-polarised, 5 steps): 20 s on 4 vCPUs (AMD EPYC).", "PBEsol single point with band energies, 4 runs (8 atoms, 294 k-points, spin-polarised): from 22 s (bands at 6 k-points) to 38 s (bands at 101 k-points) on 4 vCPUs (AMD EPYC), summing to 1.8 min.", "PBEsol DFPT permittivity and Born charges with their ground state (8 atoms, 294 k-points, 2,048-point k-mesh for the field's response in a reduced basis, 4,000-point k-mesh for the sum of the electric susceptibility, spin-polarised): 3.5 min on 16 vCPUs (AMD EPYC).", "phono3py and FourPhonon, phonon Boltzmann transport with three-phonon scattering and randomly sampled four-phonon processes, after a fit of force constants to given forces (8 atoms, 1,183 three-phonon q-points): 2.4 min on 16 vCPUs (AMD EPYC).", "Together these used 11 vCPU-hours."]}}